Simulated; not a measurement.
{"formula": "Pb3O4", "space_group": "P4_2/mbc", "property": "Seebeck coefficient against doping and temperature", "of": {"carriers": "electrons"}, "method": {"name": "Boltzmann equation at a constant relaxation time, on r²SCAN's bands with spin–orbit coupling", "program": "The DFT code and BoltzTraP2 26.3.1", "known_error": "In our only tests with gaps over 1 eV in r²SCAN, on three oxides and TiCoSb, whose gaps reach 2.2 eV, it fell short of all 14 measured coefficients, typically by a third. Our checks add no k-points between the lines that a note describes, so a value can occasionally be off by several times what they show, above all where many bands cross near an edge, as in a supercell."}, "notes": ["Each mass is that of one parabolic band with as many electrons and the same conductivity or Seebeck coefficient.", "The values without an axis are for grains of all orientations side by side.", "While one sign of carrier conducts, the coefficient depends on how the relaxation time changes with energy, and not on its length. The second set of values has scattering in proportion to the density of states, which in doped crystals missed measurements by more, nearly always falling short, and sometimes had the wrong sign.", "The highest power factor is sought among the dopings of 10¹⁷ to 10²¹ per cm³ that give the coefficient the carriers' own sign, and leave the Fermi level within 0.5 eV of the gap.", "Doping only moves the Fermi level in the static crystal's bands, which is crude at 10²¹ per cm³. Phonon drag and polarons are left out, and whether the crystal can be so doped or so heated isn't calculated.", "The remaining notes are on the crystal's structure and ground state.", "The gap in r²SCAN is typically 20 to 30% too narrow, by our tests."], "caution": "Some of these results are doubtful; see the notes after them.", "structure": {"cell": {"a": 8.903, "c": 6.629}, "sites": [["Pb", "4d", 0, 0.5, 0.25], ["Pb", "8h", 0.1453, 0.1641, 0], ["O", "8g", 0.329, 0.829, 0.25], ["O", "8h", 0.0946, 0.6341, 0]], "relaxed_in": "r²SCAN", "starting_structure": "a measured one from the Crystallography Open Database"}, "values": {"net_doping_per_cm3": [1e+18, 1e+19, 1e+20, 1e+21], "seebeck_coefficient_microvolt_per_K": {"300 K": [-373, -186, -57, null], "600 K": [-466, -272, -108, null], "900 K": [-523, -327, -150, null]}, "seebeck_coefficient_with_scattering_by_density_of_states_microvolt_per_K": {"300 K": [-324, -141, -28, null], "600 K": [-411, -218, -62, null], "900 K": [-462, -267, -93, null]}, "seebeck_coefficient_by_axis_microvolt_per_K": {"a": {"300 K": [-372, -185, -56, null], "600 K": [-464, -270, -106, null], "900 K": [-520, -324, -146, null]}, "c": {"300 K": [-375, -188, -60, null], "600 K": [-470, -276, -113, null], "900 K": [-529, -333, -157, null]}}, "conductivity_over_relaxation_time_1e18_per_ohm_m_s": {"300 K": [0.068, 0.67, 5.8, null], "600 K": [0.063, 0.62, 5.5, null], "900 K": [0.058, 0.57, 5.2, null]}, "conductivity_over_relaxation_time_by_axis_1e18_per_ohm_m_s": {"a": {"300 K": [0.071, 0.7, 5.9, null], "600 K": [0.065, 0.64, 5.6, null], "900 K": [0.059, 0.58, 5.2, null]}, "c": {"300 K": [0.063, 0.62, 5.6, null], "600 K": [0.059, 0.58, 5.4, null], "900 K": [0.055, 0.55, 5.2, null]}}, "undoped_seebeck_coefficient_microvolt_per_K": {"900 K": -573}, "undoped_seebeck_coefficient_with_scattering_by_density_of_states_microvolt_per_K": {"900 K": -819}, "undoped_seebeck_coefficient_by_axis_microvolt_per_K": {"a": {"900 K": -602}, "c": {"900 K": -513}}, "undoped_conductivity_over_relaxation_time_1e18_per_ohm_m_s": {"900 K": 0.0009}, "undoped_conductivity_over_relaxation_time_by_axis_1e18_per_ohm_m_s": {"a": {"900 K": 0.0009}, "c": {"900 K": 0.0009}}, "undoped_carriers_of_each_sign_per_cm3": {"900 K": 1.3e+16}, "fermi_level_above_the_conduction_band_bottom_eV": {"300 K": [-0.05, 0.02, 0.18, null], "600 K": [-0.15, -0.02, 0.16, null], "900 K": [-0.28, -0.1, 0.14, null]}, "conductivity_mass_in_electron_masses": {"300 K": [0.41, 0.42, 0.49, null], "600 K": [0.45, 0.45, 0.51, null], "900 K": [0.49, 0.49, 0.54, null]}, "seebeck_mass_in_electron_masses": {"300 K": [0.39, 0.39, 0.42, null], "600 K": [0.4, 0.41, 0.43, null], "900 K": [0.42, 0.42, 0.44, null]}, "highest_power_factor_over_relaxation_time_1e10_W_per_m_K2_s": {"300 K": 2.5, "600 K": 6.7, "900 K": 12}, "doping_at_that_power_factor_per_cm3": {"300 K": 2e+19, "600 K": 6e+19, "900 K": 1e+20}, "seebeck_coefficient_at_that_power_factor_microvolt_per_K": {"300 K": -133, "600 K": -138, "900 K": -142}, "gap_of_these_bands_eV": 1.48}, "ground_state": {"method": "r²SCAN", "program": "dft", "energy_above_hull_meV_per_atom": 0, "magnetic_order": "none"}, "notes_on_the_results": {"notes": ["The bands have a gap of 1.48 eV, against a gap of 1.53 eV without spin–orbit coupling.", "Within 0.3 eV of their bottom, the conduction bands have minima at Γ (one valley).", "The sums count the calculated bands' states within 1.2 eV of the band edges, with BoltzTraP2's limit on the Fermi function's argument (fd._FD_XMAX) set to 60. For the second set, our script finds the mean squared velocity at each energy in bins of 0.005 meV, on up to eight randomly shifted k-meshes.", "BoltzTraP2 interpolated the bands from 374 k-points that symmetry leaves distinct, and misses further points near the edges by about 1 meV. The crystal's lattice planes lie up to 8.9 Å apart, so each k-point near a band edge was put on a line of 12 across the zone, at right angles to those planes. As a check, the sums were repeated with lines of half as many, and with a Fourier series that is smoother from one line to the next, each time with other random shifts. That changes the given tables of Seebeck coefficients and conductivities by 4% or less, with a coefficient's size taken as at least 86 μV/K and at most 500.", "The undoped values hang on the gap, and the coefficient above all on the assumption that electrons and holes have the same relaxation time. At 900 K they hold only for a perfect crystal, since a real one's defects can outnumber so few carriers. At 300 and 600 K so few carriers cross the gap that they aren't given.", "A null Seebeck coefficient at one doping is where the Fermi level would lie over 0.5 eV beyond the gap, which wasn't calculated.", "The remaining notes are on the crystal's structure and ground state.", "The crystal's relaxation began in space group Pbam with 28 atoms in the primitive cell, and ended within 0.03 Å of the higher symmetry of space group P4_2/mbc."]}, "run_times": {"this_property": ["r²SCAN+SOC single point with band energies, 5 runs (28 atoms, 16 k-points): from 41 s (bands at 20 k-points) to 6.7 min (bands at 110 k-points) on 16 vCPUs, summing to 17 min.", "BoltzTraP2, band interpolation and Boltzmann transport, 3 runs (28 atoms, 13 bands): from 8 s to 10 s (both of those: 374 irreducible k-points) on 4 vCPUs (AMD EPYC), summing to 27 s.", "BoltzTraP2, band interpolation and search for valleys (28 atoms, 13 bands, 159 irreducible k-points): 2 s on 4 vCPUs (Intel Xeon).", "Together these used 4.6 vCPU-hours."]}}